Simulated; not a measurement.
{"formula": "Ag2MgInTe4", "space_group": "I-4", "property": "plasma frequency and Fermi velocity", "method": {"name": "r²SCAN+rVV10", "program": "The DFT code and BoltzTraP2 26.3.1", "known_error": "In our tests on 28 metals, its plasma frequencies missed the measured ones by 13% in the median and were mostly too high, most of all in the magnets Fe and FeSn, at 1.7 and 2.6 times the measured."}, "notes": ["BoltzTraP2 interpolated the bands from 130 irreducible k-points. The sums over the Fermi surface are at 300 K, without spin–orbit coupling. The plasma frequency is Drude's, unscreened. All electrons are taken to have one mean free path λ, which isn't calculated. Correlations that make electrons heavier are left out."], "structure": {"cell": {"a": 6.368, "c": 12.895}, "sites": [["Ag", "2a", 0, 0, 0], ["Ag", "2c", 0, 0.5, 0.25], ["Mg", "2b", 0, 0, 0.5], ["In", "2d", 0, 0.5, 0.75], ["Te", "8g", 0.2442, 0.251, 0.1242]], "relaxed_in": "r²SCAN+rVV10", "starting_structure": "a calculated one from the Alexandria database"}, "values": {"plasma_frequency_eV": 2.46, "rms_fermi_velocity_1e5_m_per_s": 3.62, "resistivity_times_mean_free_path_1e-16_ohm_m2": 30.9, "lowest_plasma_frequency_eV": 2.44, "highest_plasma_frequency_eV": 2.48, "resistivity_times_mean_free_path_along_best_axis_1e-16_ohm_m2": 30.5, "resistivity_times_mean_free_path_along_worst_axis_1e-16_ohm_m2": 31.6}, "ground_state": {"method": "r²SCAN+rVV10", "program": "dft", "energy_above_hull_meV_per_atom": 77, "magnetic_order": "none"}, "notes_on_the_results": {"notes": ["The plasma frequency is 2.44 eV in the ab plane and 2.48 along c, with a root mean square of 2.46. On their own k-mesh, these sums have 0.58 states per eV and atom at the Fermi level.", "The resistivity times λ is 30.5 × 10⁻¹⁶ Ω m² in the ab plane and 31.6 along c, with a harmonic mean of 30.9."]}, "run_times": {"this_property": ["r²SCAN+rVV10 single point with band energies, 3 runs (8 atoms, 200 k-points): from 10 s (bands at 48 k-points) to 25 s (bands at 320 k-points) on 16 vCPUs (AMD EPYC), summing to 48 s.", "BoltzTraP2, band interpolation and Boltzmann transport, 2 runs (8 atoms, 4 bands): 2 s (48 irreducible k-points) and 2 s (130 irreducible k-points) on 4 vCPUs (Intel Xeon).", "Together these used 13 vCPU-minutes."]}}